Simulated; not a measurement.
{"formula": "YSc2MgC", "space_group": "P4/mmm", "property": "electric field gradients and quadrupole couplings", "method": {"name": "r²SCAN", "program": "dft", "known_error": "In our tests on 74 crystals, 83 quadrupole couplings of various elements lay typically 10% from the measured ones, and within 25% four times in five, though small ones can be far off."}, "notes": ["The gradients are for atoms at rest. Vzz is the tensor's principal value of largest size. A coupling is the size of eQVzz/h, for the isotope's tabulated quadrupole moment Q (Stone, IAEA, INDC(NDS)-0833, 2021)."], "caution": "Some of these results are doubtful; see the notes after them.", "values": {"sites": {"Y": {"Vzz_1e21_V_per_m2": -16.3, "asymmetry": 0.0}, "Sc": {"Vzz_1e21_V_per_m2": -10.6, "asymmetry": 0.09, "Vzz_axis": "at right angles to c (towards a neighbouring C)", "isotope": "45Sc", "quadrupole_coupling_size_MHz": 56.6, "highest_NQR_line_MHz": 12.1}, "Mg": {"Vzz_1e21_V_per_m2": -0.95, "asymmetry": 0.0, "isotope": "25Mg", "quadrupole_coupling_size_MHz": 4.55, "highest_NQR_line_MHz": 1.37}, "C": {"Vzz_1e21_V_per_m2": 0.52, "asymmetry": 0.0}}}, "structure": {"cell": {"a": 4.597, "c": 5.037}, "sites": [["Y", "1a", 0, 0, 0], ["Sc", "2e", 0, 0.5, 0.5], ["Mg", "1c", 0.5, 0.5, 0], ["C", "1b", 0, 0, 0.5]], "relaxed_in": "r²SCAN", "starting_structure": "a calculated one from the Alexandria database"}, "ground_state": {"method": "r²SCAN", "program": "dft", "energy_above_hull_meV_per_atom": 35, "magnetic_order": "none"}, "notes_on_the_results": {"notes": ["Among the atoms of Sc, Vzz lies along 2 different directions.", "At Y, Mg and C, a coarser mesh of k-points may change the gradient by up to a quarter, or by 0.04 × 10²¹ V/m² where it is small."]}, "run_times": {"this_property": ["r²SCAN single point with electric field gradients, 2 runs (5 atoms): 12 s (1,764 k-points) and 18 s (3,564 k-points) on 4 vCPUs (AMD EPYC)."]}}